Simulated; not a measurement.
{"formula": "Ca4Au3Ge", "space_group": "Pmm2", "property": "electric field gradients and quadrupole couplings", "method": {"name": "r²SCAN", "program": "dft", "known_error": "These runs use's own PAW data, which differ from the ground state's."}, "notes": ["The gradients are for atoms at rest. Vzz is the tensor's principal value of largest size. A coupling is the size of eQVzz/h, for the isotope's tabulated quadrupole moment Q (Stone, IAEA, INDC(NDS)-0833, 2021). A site's number counts its element's sites in the structure's order.", "Spin–orbit coupling is left out, which can move the gradients at and beside Au. In our tests it moved some heavy elements' by next to nothing, and Bi's in Bi₂Se₃ by over half."], "caution": "Some of these results are doubtful; see the notes after them.", "structure": {"cell": {"a": 3.957, "b": 4.562, "c": 11.105}, "sites": [["Ca", "1a", 0, 0, 0], ["Ca", "1b", 0, 0.5, 0.2764], ["Ca", "1c", 0.5, 0, 0.4923], ["Ca", "1d", 0.5, 0.5, 0.7804], ["Au", "1a", 0, 0, 0.7163], ["Au", "1b", 0, 0.5, 0.5591], ["Au", "1c", 0.5, 0, 0.2144], ["Ge", "1d", 0.5, 0.5, 0.0578]], "relaxed_in": "r²SCAN", "starting_structure": "a calculated one from the Alexandria database"}, "values": {"sites": {"Ca1": {"Vzz_1e21_V_per_m2": 1.17, "asymmetry": 0.29, "isotope": "43Ca", "quadrupole_coupling_size_MHz": 1.15, "highest_NQR_line_MHz": 0.245}, "Ca2": {"Vzz_1e21_V_per_m2": -0.47, "asymmetry": 0.36, "isotope": "43Ca", "quadrupole_coupling_size_MHz": 0.467, "highest_NQR_line_MHz": 0.099}, "Ca3": {"Vzz_1e21_V_per_m2": -0.73, "asymmetry": 0.96, "isotope": "43Ca", "quadrupole_coupling_size_MHz": 0.724, "highest_NQR_line_MHz": 0.14}, "Ca4": {"Vzz_1e21_V_per_m2": -0.71, "asymmetry": 0.05, "isotope": "43Ca", "quadrupole_coupling_size_MHz": 0.701, "highest_NQR_line_MHz": 0.15}, "Au1": {"Vzz_1e21_V_per_m2": 14.6, "asymmetry": 0.59, "Vzz_axis": "along a", "isotope": "197Au", "quadrupole_coupling_size_MHz": 194, "highest_NQR_line_MHz": 102}, "Au2": {"Vzz_1e21_V_per_m2": 14.1, "asymmetry": 0.44, "Vzz_axis": "along a", "isotope": "197Au", "quadrupole_coupling_size_MHz": 186, "highest_NQR_line_MHz": 96.1}, "Au3": {"Vzz_1e21_V_per_m2": 28.9, "asymmetry": 0.31, "Vzz_axis": "along a", "isotope": "197Au", "quadrupole_coupling_size_MHz": 383, "highest_NQR_line_MHz": 194}, "Ge": {"Vzz_1e21_V_per_m2": 6.09, "asymmetry": 0.16, "isotope": "73Ge", "quadrupole_coupling_size_MHz": 28.9, "highest_NQR_line_MHz": 4.8}}}, "ground_state": {"method": "r²SCAN", "program": "dft", "energy_above_hull_meV_per_atom": 41, "magnetic_order": "none"}, "notes_on_the_results": {"notes": ["By Löwdin's projections in the DFT code, Au1's d orbitals hold 9.72 electrons, and dxy + dx²−y² − (dxz + dyz)/2 − dz² is −0.01, with z along the axis of Vzz; Au2's d orbitals hold 9.72 electrons, and dxy + dx²−y² − (dxz + dyz)/2 − dz² is −0.01, with z along the axis of Vzz; Au3's d orbitals hold 9.66 electrons, and dxy + dx²−y² − (dxz + dyz)/2 − dz² is −0.02, with z along the axis of Vzz. These counts move charge from anions to cations, so they compare only between sites with like neighbours, and to about 0.03 electron. A positive imbalance makes Vzz more positive, but uneven p orbitals, which aren't counted, often outweigh it.", "The gradient at Au1, Au2 and Au3 is less sure than the known error says. Those of linear gold(I) were 11 to 38% too small, and those of square-planar gold(III) up to 1.9 mm/s off, most of all where the measured one is near zero.", "At Ca1, Ca2, Ca3, Ca4 and Ge, a coarser mesh of k-points may change the gradient by up to a quarter, or by 0.04 × 10²¹ V/m² where it is small.", "Where the asymmetry is near 1, Vzz's sign and axis say little."]}, "run_times": {"this_property": ["r²SCAN single point with electric field gradients (8 atoms, 1,950 k-points): 2.2 min on 4 vCPUs (Intel Xeon).", "r²SCAN single point with electric field gradients on a coarser k-mesh as a check (8 atoms, 880 k-points): 2.4 min on 4 vCPUs (Intel Xeon).", "r²SCAN single point (8 atoms, 432 k-points): 41 s on 4 vCPUs (AMD EPYC).", "Together these used 21 vCPU-minutes."]}}